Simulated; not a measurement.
{"formula": "Hf2ZrNbO", "space_group": "P4/mmm", "property": "orbital make-up of the electronic states", "method": {"name": "r²SCAN, with Löwdin's projections of the states", "program": "our DFT code", "known_error": "In our tests on 61 crystals, our DFT code and VASP agreed within 0.05 eV on a centre and 1 point on a share nine times in ten, but another choice of orbitals often changes a share by 10 to 60% of itself, and typically moves a centre by 0.1 eV, or by 0.3 for an early metal's d and 0.7 for a metal's p."}, "notes": ["Our DFT code projects the states on free atoms' orbitals, made orthogonal by Löwdin's method, and our own script averages over energy, so counts and shares are approximate.", "A shell's centre is the mean energy of the middle 80% of its filled states, over all its element's atoms, and its marks are the means around their 10% and 90% points. Its count includes its share of the bonds, so a formally empty shell has one too.", "What a shell has below the lowest energy that is counted, as in the 2s bands of N, O and F, is left out, so its count can be short.", "Energies are from the Fermi level, and states are counted down to −12 eV. A shell may have gaps between its marks, so its centre is a mean and needn't be a level. Weight in a distant band can pull a mark far out, and the centre too.", "Densities of states are of both spins, and are converged to about 5%, except beside narrow peaks and in dips. Those at the Fermi level are averaged over about 0.1 eV, so beside a steep edge they take in its tail.", "The rest of the states lies in shells that aren't named, such as most elements' outer s, or in no orbital, as between the atoms. Most metals' empty p shells aren't projected on, so their neighbours' counts and shares take in part of that weight.", "These states are calculated without spin–orbit coupling, which would split Hf 5d."], "values": {"filled_shells": {"Hf 5d": {"electrons_per_atom": 2.8, "centre_eV": -2.14, "lower_mark_eV": -6.3, "upper_mark_eV": -0.6}, "Zr 4d": {"electrons_per_atom": 2.9, "centre_eV": -1.99, "lower_mark_eV": -5.8, "upper_mark_eV": -0.6}, "Nb 4d": {"electrons_per_atom": 4.3, "centre_eV": -1.59, "lower_mark_eV": -2.9, "upper_mark_eV": -0.5}, "O 2p": {"electrons_per_atom": 4.8, "centre_eV": -7.75, "lower_mark_eV": -8.7, "upper_mark_eV": -6.3}}, "states_at_the_fermi_level_per_eV_per_atom": 0.52, "mean_states_per_eV_per_atom_in_ranges_from_the_fermi_level": {"−1.5 to 0 eV": 0.76, "−0.3 to 0 eV": 0.53, "0 to 0.3 eV": 0.59, "0 to 1.5 eV": 0.93}, "shares_at_the_fermi_level_percent": {"Hf 5d": 33, "Nb 4d": 31, "Zr 4d": 18, "O 2p": 1, "the rest": 17}, "states_at_the_fermi_level_per_eV_per_atom_of_its_element": {"Hf 5d": 0.43, "Zr 4d": 0.46, "Nb 4d": 0.82, "O 2p": 0.025}}, "structure": {"cell": {"a": 4.424, "c": 4.523}, "sites": [["Hf", "2e", 0, 0.5, 0.5], ["Zr", "1a", 0, 0, 0], ["Nb", "1c", 0.5, 0.5, 0], ["O", "1b", 0, 0, 0.5]], "relaxed_in": "r²SCAN", "starting_structure": "a calculated one from the Alexandria database"}, "ground_state": {"method": "r²SCAN", "program": "our DFT code", "energy_above_hull_meV_per_atom": 92, "magnetic_order": "none"}, "notes_on_the_results": {"notes": ["Within 1.5 eV of the Fermi level the density of states, per eV and atom and averaged over about 0.1 eV, is highest (1.27) at +0.90 eV. Within 1.5 eV of the Fermi level it is lowest (0.52) at the Fermi level."]}, "run_times": {"this_property": ["Our DFT code, r²SCAN single point with density of states (5 atoms, 8×8×8 k-mesh, 15×15×15 k-mesh for the density of states): 30 s on 4 vCPUs (AMD EPYC)."]}}